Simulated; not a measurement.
{"formula": "Pa2NpO7", "space_group": "R-3m", "property": "refractive index and optical absorption", "method": {"name": "r²SCAN by independent particles, moved to HSE06's gap, without excitons, local fields, phonons or spin–orbit coupling", "program": "dft", "known_error": "We have no test on magnets, and in our tests on 54 other crystals with direct gaps over 1.2 eV, it missed the refractive index measured below the gap by 3% on average."}, "notes": ["Spin–orbit coupling, which is left out, splits a partly filled f shell, and may change the gap and this spectrum markedly.", "The onsets share the error of HSE06's gap. We have no test on such magnets, and in our tests on four magnetic dioxides of actinides HSE06 missed the measured gap by 0.3 eV on average.", "Coordinates of k are in the reciprocal axes of the conventional cell.", "The remaining notes are on the crystal's structure and ground state.", "Few compounds of Pa have been made, so a missing competing phase is likelier than usual.", "A partly filled 5f shell has several states in r²SCAN, and a calculation can end in one that is up to 0.1 eV per atom above the lowest, with another gap and another ranking of the magnetic orders.", "The ground state's moments on neptunium are the spins alone, without the orbital moments that spin–orbit coupling brings. The real moments on neptunium, and their order, may be quite different, or they may vanish.", "r²SCAN puts the filled 5f levels of neptunium too high and the empty ones too low, so the real gap may be much wider than r²SCAN's, as it was by 1.5 to 2 eV in our tests of three dioxides.", "r²SCAN can choose the wrong magnetic order, or give one to a crystal that really has none."], "caution": "Some of these results are doubtful; see the notes after them.", "values": {"refractive_index_at_long_wavelengths": 2.2, "electronic_permittivity": 4.85, "refractive_index_at_589_nm": 2.26, "refractive_index_at_589_nm_by_polarisation": {"across c": 2.26, "along c": 2.28}, "birefringence_at_long_wavelengths": 0.026, "birefringence_at_589_nm": 0.019, "abbe_number": 25, "onset_of_direct_absorption_at_1_per_μm_eV": 3.26, "onset_above_band_gap_eV": 0.09, "onset_of_direct_absorption_at_10_per_μm_eV": 3.49, "direct_absorption_at_589_nm_per_μm": 0, "efficiency_of_an_ideal_solar_cell_0.5_μm_thick_by_direct_absorption_percent": 2.5}, "structure": {"cell": {"a": 3.865, "c": 31.356}, "sites": [["Pa", "6c", 0, 0, 0.4334], ["Np", "3a", 0, 0, 0], ["O", "3b", 0, 0, 0.5], ["O", "6c", 0, 0, 0.0733], ["O", "6c", 0, 0, 0.2211], ["O", "6c", 0, 0, 0.3584]], "relaxed_in": "r²SCAN", "starting_structure": "a calculated one from the Alexandria database"}, "ground_state": {"method": "r²SCAN", "program": "dft", "energy_above_hull_meV_per_atom": 1, "magnetic_order": "ferromagnetic", "kind_of_order_is_decided_in_this_method": false}, "notes_on_the_results": {"notes": ["Every transition is moved up by 2.03 eV, which makes the least direct gap 3.18 eV, as in HSE06. That is also its band gap, to within 0.02 eV.", "The transition across r²SCAN's least direct gap, at the zone-boundary point k = (0.5, 0, 0.5), is forbidden or nearly so: its Kane energy 2|p|²/m is under 0.01 eV. No transition at that point up to 3.0 eV higher has a mean Kane energy of 1 eV.", "Some polarisation reaches 1 per μm at 3.24 eV, and at 3.35 eV all of them do, a spread of 0.11 eV. By axis, it is first reached at 3.24 eV across c and 3.35 eV along c.", "Up to 10 eV, the mean ε₂, smoothed by 0.1 eV, has peaks of 0.94 at 3.5 eV, 3.5 at 5.7 eV and 6.7 at 6.5 eV.", "Sunlight (AM1.5G) offers 1.2 mA/cm² above the band gap of 3.17 eV, of which a film 500 nm thick on a mirror, with no reflection at its front, absorbs 0.9. With only the radiative loss of a perfect absorber with that gap, a film's efficiency would be 2.5%. That is as uncertain as the absorption near the edge.", "The shift exceeds the gap that it corrects, so the strength of the absorption near the edge is uncertain. Where that absorption is strong, the index is uncertain too, even at long wavelengths. In a magnet one shift for all transitions is crude, and those within an ion's own shell, which colour many such crystals, are missing. With Pa and Np, spin–orbit coupling could lower the edge by anything from almost nothing to about 1.2 eV, and no value from this spectrum is corrected for that. If p, d or f levels of Pa and Np form a band edge, spin–orbit coupling mixes them, which can brighten a weak or forbidden transition, though not one that parity forbids, and can shrink the spread between polarisations. r²SCAN misplaces the f levels of Pa and Np, so the transitions from or to them are unreliable.", "The remaining notes are on the crystal's structure and ground state.", "The magnetic order is undecided, since the lowest states are too close to rank with confidence."]}, "run_times": {"this_property": ["HSE06 single point with band energies, 2 runs (10 atoms, 64 k-points, bands at 2 k-points, spin-polarised): 40 to 72 s each on 16 vCPUs.", "PBEsol+U single point, 2 runs (10 atoms, 25 k-points, spin-polarised): 8 to 9 s each on 4 vCPUs (Intel Xeon).", "PBEsol+U search for the lowest filling of the orbitals (10 atoms, 25 k-points, spin-polarised, light settings): 34 s on 4 vCPUs (Intel Xeon).", "r²SCAN single point with independent-particle optics, 2 runs (10 atoms, 392 k-points, spin-polarised): 62 s (1 k-point for the optics, 50 empty bands) and 6.5 min (66 empty bands, k·p interpolation between the k-points) on 4 vCPUs (Intel Xeon).", "Together these used 63 vCPU-minutes."]}}